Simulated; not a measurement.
{"formula": "Ca3Au2Sn3", "space_group": "Cmcm", "property": "electric field gradients and quadrupole couplings", "method": {"name": "r²SCAN", "program": "dft", "known_error": "These runs use's own PAW data, which differ from the ground state's."}, "notes": ["The gradients are for atoms at rest. Vzz is the tensor's principal value of largest size. A coupling is the size of eQVzz/h, for the isotope's tabulated quadrupole moment Q (Stone, IAEA, INDC(NDS)-0833, 2021). A site's number counts its element's sites in the structure's order.", "Spin–orbit coupling is left out, which can move the gradients at and beside Au and Sn. In our tests it moved some heavy elements' by next to nothing, and Bi's in Bi₂Se₃ by over half."], "caution": "Some of these results are doubtful; see the notes after them.", "structure": {"cell": {"a": 4.663, "b": 11.174, "c": 15.696}, "sites": [["Ca", "4c", 0, 0.1407, 0.25], ["Ca", "8f", 0, 0.4128, 0.1114], ["Au", "8f", 0, 0.2969, 0.6066], ["Sn", "4c", 0, 0.8483, 0.25], ["Sn", "8f", 0, 0.1212, 0.0355]], "relaxed_in": "r²SCAN", "starting_structure": "a guess, made by putting other elements into a known structure and scaling its cell"}, "values": {"sites": {"Ca1": {"Vzz_1e21_V_per_m2": -0.3, "asymmetry": 0.77, "isotope": "43Ca", "quadrupole_coupling_size_MHz": 0.295, "highest_NQR_line_MHz": 0.059}, "Ca2": {"Vzz_1e21_V_per_m2": 0.83, "asymmetry": 0.28, "isotope": "43Ca", "quadrupole_coupling_size_MHz": 0.815, "highest_NQR_line_MHz": 0.173}, "Au": {"Vzz_1e21_V_per_m2": 17.3, "asymmetry": 0.27, "Vzz_axis": "towards a neighbouring Sn", "isotope": "197Au", "quadrupole_coupling_size_MHz": 229, "highest_NQR_line_MHz": 116}, "Sn1": {"Vzz_1e21_V_per_m2": 10.8, "asymmetry": 0.38}, "Sn2": {"Vzz_1e21_V_per_m2": 14.6, "asymmetry": 0.2}}}, "ground_state": {"method": "r²SCAN", "program": "dft", "energy_above_hull_meV_per_atom": 17, "magnetic_order": "none"}, "notes_on_the_results": {"notes": ["By Löwdin's projections in the DFT code, Au's d orbitals hold 9.63 electrons, and dxy + dx²−y² − (dxz + dyz)/2 − dz² is −0.03, with z along the axis of Vzz. These counts move charge from anions to cations, so they compare only between sites with like neighbours, and to about 0.03 electron. A positive imbalance makes Vzz more positive, but uneven p orbitals, which aren't counted, often outweigh it.", "The gradient at Au is less sure than the known error says. Those of linear gold(I) were 11 to 38% too small, and those of square-planar gold(III) up to 1.9 mm/s off, most of all where the measured one is near zero.", "At Ca1, Ca2, Sn1 and Sn2, a coarser mesh of k-points may change the gradient by up to a quarter, or by 0.04 × 10²¹ V/m² where it is small."]}, "run_times": {"this_property": ["r²SCAN single point with electric field gradients (16 atoms, 480 k-points): 2.2 min on 4 vCPUs (Intel Xeon).", "r²SCAN single point with electric field gradients on a coarser k-mesh as a check (16 atoms, 288 k-points): 3.1 min on 4 vCPUs (Intel Xeon).", "r²SCAN single point (16 atoms, 288 k-points): 32 s on 16 vCPUs (Intel Xeon).", "Together these used 30 vCPU-minutes."]}}